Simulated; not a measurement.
{"formula": "CaAgW2O8", "space_group": "P-1", "property": "magnetic ordering temperature, exchange couplings and magnons", "method": {"name": "r²SCAN linear response, with a classical Monte Carlo", "program": "The DFT code and UppASD 6.0.2", "known_error": "Our tests had too few crystals with such spins to give its error."}, "notes": ["The spins are turned slightly, with all the electrons free to relax, and the energy is mapped on E = −Σ J e·e over pairs of unit vectors, so a positive J favours parallel spins.", "The magnons are from linear spin-wave theory without anisotropy.", "The response is on a k-mesh of 90 points, with 252 empty bands and a smearing of 0.05 eV.", "The Curie–Weiss temperature is much rougher than an ordering temperature, and can have the wrong sign where couplings compete.", "A coupling's neighbours are the number of such pairs that an atom of its first site has, on average.", "With the same couplings, quantum spins S would have mean-field and Curie–Weiss temperatures (S + 1)/S times as large as these classical ones.", "The values leave out spin–orbit coupling.", "The remaining notes are on the crystal's structure and ground state.", "r²SCAN can choose the wrong magnetic order, or give one to a crystal that really has none."], "caution": "Some of these results are doubtful; see the notes after them.", "structure": {"cell": {"a": 4.986, "b": 5.954, "c": 6.209, "alpha": 66.36, "beta": 69.02, "gamma": 88.78}, "sites": [["Ag", "1a", 0, 0, 0], ["Ca", "1e", 0.5, 0.5, 0], ["W", "2i", 0.2513, 0.8191, 0.4911], ["O", "2i", 0.1355, 0.1863, 0.3121], ["O", "2i", 0.235, 0.7578, 0.234], ["O", "2i", 0.2951, 0.536, 0.7071], ["O", "2i", 0.356, -0.0016, 0.6944]], "relaxed_in": "r²SCAN", "starting_structure": "a calculated one from the Alexandria database"}, "values": {"neel_temperature_K": 43, "mean_field_temperature_K": 134, "curie_weiss_temperature_K": -138, "model_keeps_the_order": true, "magnon_bandwidth_meV": 101, "fastest_magnon_speed_km_per_s": 88, "slowest_magnon_speed_km_per_s": 2.3, "mean_spins_with_what_they_induce_μB": {"Ag": 0.76}, "chief_couplings": [{"pair": "Ag–Ag", "distance_Å": 4.99, "neighbours": 2, "spins": "opposed", "J_meV": -2.4}, {"pair": "Ag–Ag", "distance_Å": 6.21, "neighbours": 2, "spins": "parallel", "J_meV": -1.0}, {"pair": "Ag–Ag", "distance_Å": 6.42, "neighbours": 2, "spins": "opposed", "J_meV": -14.9}, {"pair": "Ag–Ag", "distance_Å": 6.66, "neighbours": 2, "spins": "parallel", "J_meV": -0.17}, {"pair": "Ag–Ag", "distance_Å": 9.68, "neighbours": 2, "spins": "parallel", "J_meV": 1.2}]}, "ground_state": {"method": "r²SCAN", "program": "dft", "energy_above_hull_meV_per_atom": 32, "magnetic_order": "antiferromagnetic"}, "notes_on_the_results": {"notes": ["In this calculation it is an insulator, with a gap of 0.45 eV. That is judged on a k-mesh, between whose points so narrow a gap may close. Divalent silver is like divalent copper, for which KCuF₃ came out over four times too warm, and it has hardly been tested here.", "All of one atom's couplings add up to: Ag +34.6 meV. In such a sum each counts as positive where it favours this order. The model fades them out between 7 and 14 Å, and each sum is of the faded ones, though the chief couplings are given whole. In the model, parallel spins lie 35 meV per spin above this order, with the structure held.", "In the model this order is stable against every small turn, so no spiral, canting or other order lies lower.", "In one direction its order has next to no stiffness, since its layers or chains are hardly coupled or since couplings cancel, and a lone layer or chain of such spins never quite orders. So the Monte Carlo's figure is only an estimate: the temperature at which the order spreads across the finite sample that was simulated, or across one of its layers. Whether and where the real crystal orders would depend on its anisotropy and on quantum fluctuations, which are left out.", "The remaining notes are on the crystal's structure and ground state.", "Without a U, the gap in r²SCAN of a compound with moments on an open d shell can be several times too narrow."]}, "run_times": {"this_property": ["r²SCAN single point (24 atoms, 60 k-points, spin-polarised, light settings): 10 s on 16 vCPUs (AMD EPYC).", "r²SCAN single point with exchange couplings (24 atoms, 90 k-points, spin-polarised): 8.0 min on 16 vCPUs (AMD EPYC).", "UppASD, classical Heisenberg Monte Carlo temperature scan with the model's ground state and spin waves (2 spins and 76 couplings per cell, supercells of some thousands of spins): 25 s on 16 vCPUs (Intel Xeon).", "Together these used 2.3 vCPU-hours."]}}